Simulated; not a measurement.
{"formula": "Rb2InHCl6", "space_group": "Cm", "property": "orbital make-up of the electronic states", "method": {"name": "r²SCAN+rVV10, with Löwdin's projections of the states", "program": "our DFT code", "known_error": "In our tests on 61 crystals, our DFT code and VASP agreed within 0.05 eV on a centre and 1 point on a share nine times in ten, but another choice of orbitals often changes a share by 10 to 60% of itself, and typically moves a centre by 0.1 eV, or by 0.3 for an early metal's d and 0.7 for a metal's p."}, "notes": ["Our DFT code projects the states on free atoms' orbitals, made orthogonal by Löwdin's method, and our own script averages over energy, so counts and shares are approximate.", "A shell's centre is the mean energy of the middle 80% of its filled states, over all its element's atoms, and its marks are the means around their 10% and 90% points. Its count includes its share of the bonds, so a formally empty shell has one too.", "Energies are from the valence-band top, and states are counted down to −12 eV, or −17 for Rb 4p, In 5s, In 5p and Cl 3p. A shell may have gaps between its marks, so its centre is a mean and needn't be a level. Weight in a distant band can pull a mark far out, and the centre too.", "The shares of the highest filled and the lowest empty state are means over any states that are degenerate with them. Those within 0.3 eV can differ, since a flatter band nearby can outweigh that state.", "The rest of the states lies in shells that aren't named, such as most elements' outer s, or in no orbital, as between the atoms. Most metals' empty p shells aren't projected on, so their neighbours' counts and shares take in part of that weight.", "These states are calculated without spin–orbit coupling, which would split In 5p and Rb 4p.", "The remaining notes are on the crystal's structure and ground state.", "The gap of a halide in r²SCAN+rVV10 is typically 25 to 35% too narrow, by our tests."], "caution": "The crystal's structure or ground state is in some doubt; see the notes after the results.", "structure": {"cell": {"a": 9.279, "b": 10.93, "c": 6.776, "beta": 128.97}, "sites": [["Rb", "4b", 0, 0.2417, 0], ["In", "2a", 0.4503, 0, 0.4783], ["H", "2a", -0.0713, 0, 0.4899], ["Cl", "2a", 0.1606, 0, 0.4092], ["Cl", "2a", 0.3272, 0, 0.0358], ["Cl", "2a", 0.6955, 0, 0.9426], ["Cl", "2a", 0.8469, 0, 0.59], ["Cl", "4b", 0.4947, 0.2255, 0.4915]], "relaxed_in": "r²SCAN+rVV10", "starting_structure": "a calculated one from the Alexandria database"}, "values": {"filled_shells": {"Rb 4p": {"electrons_per_atom": 6.0, "centre_eV": -8.44, "lower_mark_eV": -8.5, "upper_mark_eV": -8.4}, "In 5s": {"electrons_per_atom": 0.8, "centre_eV": -5.77, "lower_mark_eV": -13.8, "upper_mark_eV": -4.1}, "In 5p": {"electrons_per_atom": 1.4, "centre_eV": null, "lower_mark_eV": null, "upper_mark_eV": -1.6}, "H 1s": {"electrons_per_atom": 0.4, "centre_eV": -5.54, "lower_mark_eV": -5.6, "upper_mark_eV": -4.6}, "Cl 3p": {"electrons_per_atom": 5.5, "centre_eV": -1.14, "lower_mark_eV": -3.3, "upper_mark_eV": -0.2}}, "shares_within_0.3_eV_of_the_valence_band_top_percent": {"Cl 3p": 99, "the rest": 1}, "shares_within_0.3_eV_of_the_conduction_band_bottom_percent": {"In 5s": 41, "Cl 3p": 31, "H 1s": 7, "In 5p": 1, "the rest": 20}, "shares_of_the_highest_filled_state_percent": {"Cl 3p": 100}, "shares_of_the_lowest_empty_state_percent": {"In 5s": 39, "Cl 3p": 29, "H 1s": 7, "In 5p": 1, "the rest": 25}}, "ground_state": {"method": "r²SCAN+rVV10", "program": "our DFT code", "energy_above_hull_meV_per_atom": 25, "magnetic_order": "none"}, "notes_on_the_results": {"notes": ["Part of In 5p lies far down, among the s bands, which pull its lower mark down to −13.7 eV, and can pull its centre too, which comes out at −6.63 eV, so neither is given as a value.", "The highest energy at which Rb 4p holds most of the states is −8.37 eV, and the next band begins 2.65 eV above that.", "The remaining notes are on the crystal's structure and ground state.", "The crystal's relaxation moved far from the starting structure."]}, "run_times": {"this_property": ["Our DFT code, r²SCAN+rVV10 single point with density of states (10 atoms, 80 k-points, 891-point k-mesh for the density of states): 43 s on 16 vCPUs (Intel Xeon)."]}}